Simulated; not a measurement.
{"formula": "Sr4Au2Zn", "space_group": "R-3m", "property": "plasma frequency and Fermi velocity", "method": {"name": "r²SCAN", "program": "The DFT code and BoltzTraP2 26.3.1", "known_error": "In our tests on 28 metals, its plasma frequencies missed the measured ones by 13% in the median and were mostly too high, most of all in the magnets Fe and FeSn, at 1.7 and 2.6 times the measured."}, "notes": ["BoltzTraP2 interpolated the bands from 1794 irreducible k-points. The sums over the Fermi surface are at 300 K, without spin–orbit coupling. The plasma frequency is Drude's, unscreened. All electrons are taken to have one mean free path λ, which isn't calculated. Correlations that make electrons heavier are left out."], "values": {"plasma_frequency_eV": 3.18, "rms_fermi_velocity_1e5_m_per_s": 3.73, "resistivity_times_mean_free_path_1e-16_ohm_m2": 20.1, "lowest_plasma_frequency_eV": 3.15, "highest_plasma_frequency_eV": 3.25, "resistivity_times_mean_free_path_along_best_axis_1e-16_ohm_m2": 19.1, "resistivity_times_mean_free_path_along_worst_axis_1e-16_ohm_m2": 20.7}, "structure": {"cell": {"a": 5.367, "c": 28.332}, "sites": [["Sr", "6c", 0, 0, 0.2055], ["Sr", "6c", 0, 0, 0.3797], ["Au", "6c", 0, 0, 0.09], ["Zn", "3a", 0, 0, 0]], "relaxed_in": "r²SCAN", "starting_structure": "a calculated one from the Alexandria database"}, "ground_state": {"method": "r²SCAN", "program": "dft", "energy_above_hull_meV_per_atom": 54, "magnetic_order": "none"}, "notes_on_the_results": {"notes": ["The plasma frequency is 3.15 eV in the ab plane and 3.25 along c, with a root mean square of 3.18. On their own k-mesh, these sums have 0.94 states per eV and atom at the Fermi level.", "The resistivity times λ is 20.7 × 10⁻¹⁶ Ω m² in the ab plane and 19.1 along c, with a harmonic mean of 20.1."]}, "run_times": {"this_property": ["r²SCAN single point with band energies, 2 runs (7 atoms, 242 k-points): 12 s (bands at 48 k-points) and 14 s (bands at 98 k-points) on 4 vCPUs (AMD EPYC).", "r²SCAN single point with band energies, 7 runs (7 atoms, 242 k-points): from 15 s (bands at 320 k-points) to 37 s (bands at 1,794 k-points) on 16 vCPUs (AMD EPYC), summing to 2.3 min.", "BoltzTraP2, band interpolation and Boltzmann transport, 5 runs (7 atoms, 4 bands): from 3 s (48 irreducible k-points) to 16 s (1,794 irreducible k-points) on 4 vCPUs (Intel Xeon), summing to 30 s.", "Together these used 40 vCPU-minutes."]}}